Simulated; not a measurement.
{"formula": "Cs2PdI2Br4", "space_group": "I4/mmm", "property": "phonon spectrum", "method": {"name": "harmonic phonons by finite displacements in r²SCAN+rVV10", "program": "The DFT code for the forces and phonopy 4.13 for the interpolation, with our own scripts for the force constants and sums", "known_error": "In our tests of r²SCAN on insulators without moments, the highest optical frequency at Γ, without any longitudinal shift, was typically 1.3% from the measured one (91 crystals) and the entropy at 298 K 1.2% (62), with nine in ten within about 6 and 4%, but one soft polar mode was 30% too low."}, "notes": ["The force constants are from frozen waves at 4 distinct wavevectors, on a superlattice that is at least 14 Å across.", "The LO–TO splitting is from Born charges and ε∞ found by perturbation theory with r²SCAN.", "The optical frequencies at Γ are without the shift of the longitudinal modes.", "The sums over the modes are given whether or not the crystal survives to each temperature, and leave out anharmonicity and thermal expansion.", "An instability between the calculated wavevectors could be missed, as could a weak one to a uniform strain.", "The Debye temperature is that of a Debye spectrum with the same mean frequency, and can lie far from the usual one, which rests on the sound waves.", "The dispersion's lines are in the reciprocal axes of the conventional cell, and run from Γ up to the wave that doubles the primitive cell. A point with * is interpolated, which is least sure for the lowest branches, and can make a real mode imaginary. At ζ = 0 the longitudinal modes have their shift for that direction.", "Wavevectors q are in the reciprocal axes of the conventional cell.", "The values leave out spin–orbit coupling.", "The remaining notes are on the crystal's structure and ground state.", "With spin–orbit coupling a gap in r²SCAN+rVV10 is usually too narrow, so it needn't be nearer the real one than the gap without."], "caution": "The crystal's structure or ground state is in some doubt; see the notes after the results.", "structure": {"cell": {"a": 8.414, "c": 8.889}, "sites": [["Cs", "4d", 0, 0.5, 0.25], ["Pd", "2a", 0, 0, 0], ["I", "4e", 0, 0, 0.3382], ["Br", "8h", 0.2066, 0.2066, 0]], "relaxed_in": "r²SCAN+rVV10", "starting_structure": "a measured one from the Crystallography Open Database"}, "values": {"has_imaginary_modes": false, "highest_frequency_cm-1": 259, "optical_frequencies_at_gamma_cm-1": [29, 29, 41, 45, 45, 55, 58, 58, 59, 61, 67, 67, 72, 72, 73, 116, 116, 121, 121, 129, 175, 193, 254, 254], "highest_longitudinal_frequency_at_gamma_cm-1": 259, "frequencies_at_zone_boundary_cm-1": {"q = (1/2, 1/2, 0)": [19, 20, 31, 35, 35, 36, 45, 54, 55, 57, 57, 61, 61, 66, 67, 68, 72, 77, 113, 115, 120, 121, 132, 175, 192, 254, 255], "q = (0, 0, 1)": [24, 36, 36, 43, 43, 47, 48, 48, 49, 57, 57, 61, 62, 62, 62, 62, 67, 73, 113, 116, 120, 120, 137, 175, 191, 254, 254], "q = (1/2, 0, 1/2)": [34, 34, 35, 35, 46, 49, 51, 54, 54, 55, 58, 58, 62, 63, 68, 70, 72, 74, 110, 115, 120, 120, 146, 176, 192, 254, 256]}, "dispersion_cm-1": {"(ζ, 0, 0)": {"ζ = 0": [0, 0, 0, 29, 29, 41, 45, 54, 55, 58, 58, 59, 61, 67, 71, 72, 72, 73, 116, 116, 121, 122, 129, 175, 193, 254, 259], "ζ = 1/2*": [20, 34, 36, 36, 37, 41, 48, 49, 54, 54, 55, 58, 63, 64, 66, 66, 68, 76, 114, 116, 120, 120, 133, 175, 192, 253, 257], "ζ = 1": [24, 36, 36, 43, 43, 47, 48, 48, 49, 57, 57, 61, 62, 62, 62, 62, 67, 73, 113, 116, 120, 120, 137, 175, 191, 254, 254]}, "(ζ, ζ, 0)": {"ζ = 0": [0, 0, 0, 29, 29, 41, 45, 54, 55, 58, 58, 59, 61, 67, 71, 72, 72, 73, 116, 116, 121, 122, 129, 175, 193, 254, 259], "ζ = 1/4*": [11, 14, 30, 37, 38, 39, 39, 50, 55, 55, 58, 62, 63, 65, 68, 70, 70, 76, 115, 115, 120, 121, 131, 176, 193, 254, 257], "ζ = 1/2": [19, 20, 31, 35, 35, 36, 45, 54, 55, 57, 57, 61, 61, 66, 67, 68, 72, 77, 113, 115, 120, 121, 132, 175, 192, 254, 255]}, "(0, 0, ζ)": {"ζ = 0": [0, 0, 0, 29, 29, 45, 45, 48, 55, 58, 58, 59, 67, 67, 72, 72, 73, 92, 116, 121, 121, 121, 129, 175, 193, 254, 254], "ζ = 1/2*": [25, 25, 39, 39, 47, 47, 48, 54, 55, 55, 60, 60, 61, 61, 69, 69, 72, 76, 111, 116, 121, 121, 146, 176, 191, 255, 255], "ζ = 1": [24, 36, 36, 43, 43, 47, 48, 48, 49, 57, 57, 61, 62, 62, 62, 62, 67, 73, 113, 116, 120, 120, 137, 175, 191, 254, 254]}}, "density_of_states": {"bin_width_cm-1": 20, "percent_of_modes": [1, 14, 27, 24, 0, 8, 8, 2, 4, 4, 0, 0, 7]}, "mean_frequency_cm-1": 90, "mean_frequency_by_element_cm-1": {"Cs": 49, "Pd": 155, "I": 66, "Br": 106}, "debye_temperature_of_the_mean_frequency_K": 173, "widest_gap_cm-1": 60, "branch_groups": [{"branches": 18, "range_cm-1": [0, 92], "kinetic_energy_percent": {"Br": 34, "Cs": 33, "I": 28}}, {"branches": 4, "range_cm-1": [109, 122], "kinetic_energy_percent": {"Br": 75, "Pd": 19}}, {"branches": 1, "range_cm-1": [129, 146], "kinetic_energy_percent": {"I": 83}}, {"branches": 1, "range_cm-1": [174, 176], "kinetic_energy_percent": {"Br": 100}}, {"branches": 1, "range_cm-1": [191, 193], "kinetic_energy_percent": {"Br": 99}}, {"branches": 2, "range_cm-1": [253, 259], "kinetic_energy_percent": {"Pd": 63, "Br": 37}}], "zero_point_energy_meV_per_atom": 16.8, "vibrational_free_energy_meV_per_atom": {"50 K": 14, "100 K": 4, "200 K": -32, "298 K": -79, "600 K": -269, "1000 K": -581}, "vibrational_entropy_J_per_K_mol_atoms": {"50 K": 12.9, "100 K": 25.8, "200 K": 41.5, "298 K": 51.1, "600 K": 68.4, "1000 K": 81.1}, "isochoric_heat_capacity_J_per_K_mol_atoms": {"50 K": 15.8, "100 K": 21.1, "200 K": 23.8, "298 K": 24.4, "600 K": 24.8, "1000 K": 24.9}, "isochoric_specific_heat_at_298_K_J_per_g_K": 0.232, "mean_on_site_force_constant_N_per_m": {"Cs": 21, "Pd": 200, "I": 41, "Br": 71}, "rms_displacement_along_one_axis_at_298_K_Å": {"Cs": 0.18, "Pd": 0.127, "I": 0.162, "Br": 0.158}, "rms_displacement_along_one_axis_at_0_K_Å": {"Cs": 0.054, "Pd": 0.042, "I": 0.05, "Br": 0.053}, "rms_displacement_by_axis_at_298_K_Å": {"Cs": {"c": 0.158, "perpendicular to c": 0.189}, "Pd": {"c": 0.129, "perpendicular to c": 0.127}, "I": {"c": 0.146, "perpendicular to c": 0.169}, "Br": {"c": 0.182, "perpendicular to c": 0.144}}}, "ground_state": {"method": "r²SCAN+rVV10", "program": "dft", "energy_above_hull_meV_per_atom": 0, "magnetic_order": "none"}, "notes_on_the_results": {"notes": ["The zone's boundary is listed only where a wave doubles the cell. The softest mode there has 33% of its kinetic energy on I, 32% on Br and 26% on Cs.", "The remaining notes are on the crystal's structure and ground state.", "In our tests on compounds of Rh, Ir, Pd, Pt or Au with oxygen or a halogen, so narrow a gap in r²SCAN+rVV10 was typically 45 to 65% narrower than HSE06's, which may itself be too wide."]}, "run_times": {"this_property": ["r²SCAN+rVV10 single point (9 atoms, 6×6×6 k-mesh): 25 s on 4 vCPUs (AMD EPYC).", "r²SCAN+rVV10 single point, 25 runs: from 17 s (9 atoms, 6×6×6 k-mesh) to 49 s (18 atoms, 108 k-points) on 16 vCPUs (AMD EPYC), summing to 14 min.", "r²SCAN DFPT permittivity and Born charges with their ground state (9 atoms, 72 k-points, 252-point k-mesh for the density and further k-points of its own for the field's response): 81 s on 16 vCPUs (AMD EPYC).", "phonopy, phonon spectrum and thermal properties from given force constants (9 atoms): 2 s on 4 vCPUs (Intel Xeon).", "phonopy, phonon density of states from given force constants (9 atoms): 2 s on 4 vCPUs (Intel Xeon).", "phonopy, phonon dispersion from given force constants (9 atoms): 2 s on 4 vCPUs (Intel Xeon).", "Together these used 4.2 vCPU-hours."]}}